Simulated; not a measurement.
{"formula": "AlN", "space_group": "P6_3mc", "property": "point defect", "of": {"defect": "Si on N's site"}, "method": {"name": "HSE06 supercell at one k-point, with the atoms relaxed from where r²SCAN left them after a search in PBEsol, and corrected for its size, with r²SCAN's changes of energy in a larger supercell of 156 atoms", "program": "VASP 6.6.1, with our DFT code for the band gap and the permittivities, and pydefect 0.10.1 for the correction", "known_error": "Only two deep acceptors' levels were checked, which were 0.06 and 0.13 eV deeper than measured; those tests had no larger supercell and no relaxation in the hybrid."}, "notes": ["Charges from +3 to −1 were calculated, in a supercell of 64 atoms whose images lie 9.6 Å apart. There, at one mean-value k-point, away from Γ, VASP relaxed 24 defect structures with PBEsol, and then, with r²SCAN, the best at each charge that the defect held. A relaxation stops, often at its first step in the second functional, once it is predicted to gain under 4 meV more in the first or 8 meV in the second, and that gain is counted. One that runs out of steps may have up to 50 meV left. The size correction (after Kumagai and Oba) uses a static permittivity of 7.7 to 9.1 by axis.", "The remaining notes are on the crystal's structure and ground state.", "The gap in r²SCAN is typically 20 to 30% too narrow, by our tests."], "caution": "Some of these results are doubtful; see the notes after them.", "values": {"host_band_gap_eV": 5.6, "stable_charges": [3, 2, 1, 0, -1], "further_charges_may_be_stable": true, "transition_levels": [{"charges": "+3/+2", "above_valence_band_eV": 1.23, "below_conduction_band_eV": 4.37}, {"charges": "+2/+1", "above_valence_band_eV": 1.65, "below_conduction_band_eV": 3.95}, {"charges": "+1/0", "above_valence_band_eV": 2.29, "below_conduction_band_eV": 3.31}, {"charges": "0/-1", "above_valence_band_eV": 2.91, "below_conduction_band_eV": 2.69}], "capture_of_a_carrier": {"charge_before": -1, "captures": "hole", "zero_phonon_line_eV": 2.91, "relaxation_energy_eV": 0.66, "mean_phonon_energy_meV": 79, "huang_rhys_factor": 8.4, "classical_barrier_to_nonradiative_capture_eV": 1.89, "emission_peak_if_radiative_eV": 2.24, "emission_width_at_300_K_eV": 0.57}}, "measured": ["Measured on AlN (P63mc): defect level below the conduction band 200 meV (for Si, donor, activation energy, approximate).", "Measured on AlN (P63mc): defect level below the conduction band 62 meV (for Si, donor).", "Measured on AlN (P63mc): defect level below the conduction band 250 meV (for Si, donor).", "Measured on AlN (P63mc): defect level below the conduction band 250 meV, or 0.25 eV (for Si, donor, activation energy).", "Measured on AlN (P63mc): defect level below the conduction band 250 meV (for Si, donor, activation energy).", "Measured on AlN (P63mc): defect level below the conduction band 250 meV, or 0.25 eV (for Si, donor)."], "structure": {"cell": {"a": 3.107, "c": 4.979}, "sites": [["Al", "2b", "1/3", "2/3", 0], ["N", "2b", "1/3", "2/3", 0.3816]], "relaxed_in": "r²SCAN", "starting_structure": "a measured one from the Crystallography Open Database"}, "ground_state": {"method": "r²SCAN", "program": "our DFT code", "energy_above_hull_meV_per_atom": 0, "magnetic_order": "none"}, "notes_on_the_results": {"notes": ["VASP then relaxed the perfect cell and five of the defect's structures in HSE06, on the same lattice. The perfect cell's atoms hardly moved. The valence-band top is the perfect cell's highest level, moved by r²SCAN's step from its k-point to the true top, and the gap of 5.6 eV is HSE06's by our DFT code.", "With r²SCAN, VASP also relaxed the states that are stable or nearly so in a larger supercell, of 156 atoms whose images lie 12.3 Å apart, and corrected them likewise. That changed their energies by 0.00 eV at +3, −0.11 eV at +2, −0.07 eV at +1, +0.01 eV at 0 and +0.03 eV at −1. HSE06 wasn't run in that cell, and its energies at those charges are given the same changes. A still larger cell might move a level by up to as much again, either way.", "As the Fermi level rises through the gap, the defect's charge goes from +3 to +2, then +1, then 0, then −1. (+3/+2) lies 1.23 eV above the valence-band top and 4.37 eV below the conduction-band bottom. (+2/+1) lies 1.65 eV above the valence-band top and 3.95 eV below the conduction-band bottom. (+1/0) lies 2.29 eV above the valence-band top and 3.31 eV below the conduction-band bottom. (0/−1) lies 2.91 eV above the valence-band top and 2.69 eV below the conduction-band bottom.", "Counting from the valence-band top, the study from r²SCAN's energies, in the same gap, has (+3/+2) at 1.08 eV; (+2/+1) at 1.77 eV; (+1/0) at 2.43 eV; (0/−1) at 3.07 eV.", "At a charge of −1, it has 4 Al at 2.19 to 2.23 Å, where N had 4 Al at 1.89 Å. At a charge of 0, with one unpaired electron and 41% of the atoms' spin on one Si, it has 4 Al at 2.22 to 2.27 Å, where N had 4 Al at 1.89 Å. At a charge of +1, with two unpaired electrons and 45% of the atoms' spin on one Si, it has 4 Al at 2.26 to 2.41 Å, where N had 4 Al at 1.89 Å. At a charge of +2, with three unpaired electrons and 45% of the atoms' spin on one Si, it has 4 Al at 2.38 to 2.41 Å, where N had 4 Al at 1.89 Å, and lies 0.3 Å off the site, and one Al atom has moved 0.8 Å away from the defect's site. At a charge of +3, it has 2 N at 1.93 to 1.99 Å and 1 Al at 2.22 Å, where N had 4 Al at 1.89 Å, and lies 1.1 Å off the site, and one Al atom has moved 0.9 Å away from the defect's site.", "The defect's own relaxation in HSE06 gained 0.02 eV at +3, 0.01 eV at +2, 0.01 eV at +1, 0.01 eV at 0 and 0.01 eV at −1.", "At a charge of −1 the defect can capture a hole from the valence-band top, which frees 2.91 eV. The atoms then move, by 1.3 amu^½ Å in mass-weighted distance, and give 0.66 eV to phonons, so the emission peaks at 2.24 eV. Of that relaxation, 0.24 eV is the correction for the cell's size, mostly for the ions' polarisation beyond it. The motion and its forces are only those within the cell. By the forces that set off that motion, the phonons' mean energy is 79 meV, and so the Huang–Rhys factor is 8.4. That makes the band 0.54 eV wide at half its height in the cold, and 0.57 eV at 300 K. The two states' parabolas cross 1.9 eV up, which is the classical barrier to capture without light. Any error in HSE06's gap passes into these energies. Stiff modes rule the phonons' mean energy, so the Huang–Rhys factor is a lower bound. In our one test, HSE06 put the emission of C in GaN 0.6 eV too low.", "No charge more positive than +3 was calculated, though it may reach one, so a level may be missing. Each charge's spin was chosen in PBEsol, at a k-point that splits degenerate levels, so a higher one may be the true one. Only the nearest neighbours are listed, so longer bonds may be left out.", "HSE06 often makes so wide a gap too narrow, by a few tenths of an eV or, in the widest, by over 2 eV, so levels may lie further from one edge or both than is given, and one just inside the true gap may be missed.", "The remaining notes are on the crystal's structure and ground state.", "Only estimates put some other structures of this formula higher, so one may still be lower. They rest partly on a stored DFT result in our DFT code's r²SCAN, and partly on structures that a learned potential relaxed, and DFT didn't."]}, "run_times": {"this_property": ["Our DFT code, r²SCAN single point (4 atoms, 320 k-points): 4 s on 4 vCPUs (AMD EPYC).", "Our DFT code, HSE06 single point (4 atoms, 144 k-points): 3 s on 16 vCPUs (AMD EPYC).", "Our DFT code, r²SCAN single point with band energies (4 atoms, 600 k-points, bands at 4 k-points): 4 s on 4 vCPUs (AMD EPYC).", "Our DFT code, r²SCAN DFPT Γ-point phonons, permittivity and Born charges with their ground state (4 atoms, 320 k-points, 320-point k-mesh for the density and further k-points of its own for the field's response): 8 s on 4 vCPUs (Intel Xeon).", "pydefect, finite-size charge corrections, 33 runs: 2 to 3 s each on 4 vCPUs, summing to 67 s.", "Its runs, timed or not, include those on the perfect crystal, and the semilocal search for the defect's structures."]}}